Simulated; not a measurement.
{"formula": "YbSn3", "space_group": "Pm-3m", "property": "Bader charges", "method": {"name": "r²SCAN, with Bader's analysis of the density", "program": "our DFT code", "known_error": "In our tests on over 100 crystals, our DFT code's and VASP's mean charges of an element differed by 0.01 e in the median, and by about 0.3 e at most, in perchlorates, where our DFT code's match a calculation with all the electrons."}, "notes": ["A Bader charge is not an oxidation state: in a salt it's usually smaller, and in an alloy it also counts how the atoms share the space.", "Our own script averages the atoms' charges, and gives any maximum of the density on a bond between two like atoms of a non-metal or metalloid to those atoms.", "Electrons between the atoms, as in an electride, count as an atom's unless the density has a maximum there.", "The values leave out spin–orbit coupling.", "The remaining notes are on the crystal's structure and ground state.", "r²SCAN binds trivalent Yb too weakly, by about 0.6 eV for each Yb atom beyond its usual error, and divalent YbCl₂ by 0.4, in our tests against measurement. It also puts Yb's filled 4f levels too high, which narrows the gap of a compound of divalent Yb or closes it."], "caution": "The crystal's structure or ground state is in some doubt; see the notes after the results.", "values": {"mean_charges_e": {"Yb": 1.32, "Sn": -0.44}, "mean_basin_volumes_Å3": {"Yb": 17.2, "Sn": 28.5}}, "structure": {"cell": {"a": 4.683}, "sites": [["Yb", "1a", 0, 0, 0], ["Sn", "3c", 0, 0.5, 0.5]], "relaxed_in": "r²SCAN", "starting_structure": "a measured one from the Crystallography Open Database"}, "ground_state": {"method": "r²SCAN", "program": "our DFT code", "energy_above_hull_meV_per_atom": 0, "magnetic_order": "none"}, "notes_on_the_results": {"notes": ["The remaining notes are on the crystal's structure and ground state.", "Learned potentials relaxed some other structures of this formula and put them higher, and DFT didn't calculate them, so one may still be lower.", "Spin–orbit coupling takes the ground state's density of states at the Fermi level from 0.30 to 0.38 per eV per atom."]}, "run_times": {"this_property": ["Our DFT code, r²SCAN single point with Bader charges (4 atoms, 2,048 k-points): 14 s on 4 vCPUs (AMD EPYC)."]}}